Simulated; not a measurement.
{"material": "amorphous Sb₁₈Se₈₂", "family": "infrared chalcogenide glasses", "design": {"base": "Se", "second": "Sb", "second_percent": 18, "third": null, "third_percent": 0, "fourth": null, "fourth_percent": 0}, "nominal_atomic_percent": {"Sb": 18.0, "Se": 82.0}, "method": "One cell of this glass. A learned potential (a NEP) made a melt of about 100 atoms at 1400 K. The DFT code then cooled it on r²SCAN+rVV10's own forces, from 1200 to 300 K at 14 K/ps under 0.3 GPa, at Γ, with large-core PAW datasets, a cutoff of 300 eV, a smearing of 0.15 eV, steps of 10 fs and a loose convergence of the electrons. It then relaxed the atoms and the volume at 0 K, with its usual datasets. One cell's values scatter about the glass's. The load was chosen to bring six trial glasses near their measured densities when a learned potential cooled them. So fast a quench leaves more disorder than a real glass has, and the composition may really crystallise or unmix. The DFT code calculated the cells in r²SCAN+rVV10 at Γ, without spin. A cell counts as relaxed if no force is over 0.15 eV/Å. A learned potential proposes how the ions follow a strain or a field, and directions in which it slides are pinned. That can leave one cell's modulus a fifth too high. The moduli are Voigt's averages, an upper bound. Neighbours are counted within 0.4 Å of the sum of their covalent radii but not across four-membered rings, and their means are over the atoms. The mean bond length averages each kind of bond's median. The formation energy is from the elements' crystals, in the same build and at the same cutoff but on their own k-meshes, with no correction. The electrons' responses are plain r²SCAN's. ε∞ and the Born charges are by perturbation theory, on a shifted 2×2×2 mesh. The spectrum is the DFT code's, of independent electrons on a 2×2×2 mesh, with the empty bands raised by HSE06's shift. Tauc's line is fitted where α is 100,000 to 400,000 per cm. The index is at 1550 nm, from that spectrum alone. The index leaves out the defects' absorption, below the Tauc gap or under 0.25 eV in r²SCAN. From that cut up to the foot of the range of Tauc's fit, or to 0.2 eV above the cut if that is higher, ε₂ is capped by a curve of Tauc's form, (1 − cut/E)², which is scaled to meet the spectrum there, so that ε₂ falls to zero with no step. That shape is a choice. The cut, and the share of ε₂ that the cap keeps, are the whole glass's. A nearly gapless cell's index can be a fifth from the others'. In plain r²SCAN this cell's gap is 1.34 eV at Γ, but 1.21 eV on the spectrum's mesh, so a gap at Γ overstates its band gap.", "check_against_measurements": "None of these values has been checked against measurements.", "atoms_in_the_cell": {"Sb": 18, "Se": 82}, "density_g_per_cm3": 4.437, "youngs_modulus_gpa": null, "mean_coordination": 2.2, "mean_bond_length_angstrom": 2.488, "formation_energy_ev_per_atom": -0.024, "static_dielectric_constant": 11.091, "refractive_index": 2.704, "tauc_gap_ev": 1.663, "bulk_modulus_gpa": null, "shear_modulus_gpa": null, "electronic_dielectric_constant": 7.515, "hse06_gap_between_levels_at_gamma_ev": 1.858, "failures": [], "structure_relaxed_by_dft": {"cubic_cell_side_angstrom": 14.803, "positions_angstrom": {"Sb": [[10.598, 7.665, 2.628], [12.223, 2.067, 3.937], [5.21, 1.496, 11.318], [5.77, 6.661, 5.17], [9.374, 11.558, 14.12], [13.625, 8.183, 10.056], [5.331, 12.567, 9.308], [1.897, 0.822, 14.748], [11.214, 13.69, 9.589], [5.813, 8.427, 10.212], [1.905, 10.358, 10.504], [3.048, 11.955, 3.16], [6.101, 4.4, 2.679], [10.701, 13.572, 2.52], [14.3, 9.077, 13.83], [7.722, 7.781, 14.672], [10.817, 10.747, 7.567], [5.125, 10.408, 5.739]], "Se": [[2.056, 12.93, 10.039], [4.659, 3.39, 5.701], [8.519, 13.759, 12.902], [9.414, 4.603, 6.899], [10.725, 6.518, 6.983], [14.2, 5.989, 8.796], [6.445, 5.128, 12.053], [11.482, 12.842, 0.154], [9.19, 10.728, 4.458], [1.527, 4.099, 12.603], [12.97, 8.225, 5.312], [2.428, 4.838, 1.382], [7.615, 3.909, 10.442], [4.101, 1.353, 8.972], [11.89, 13.137, 7.148], [7.643, 11.844, 1.254], [0.055, 12.068, 0.839], [4.116, 10.013, 8.905], [4.21, 8.225, 12.27], [1.694, 10.503, 1.506], [5.609, 4.995, 7.165], [0.093, 2.512, 0.677], [11.392, 11.305, 3.844], [12.273, 4.067, 12.233], [13.622, 14.257, 10.377], [3.332, 10.359, 12.654], [10.32, 3.264, 8.649], [14.387, 9.499, 3.858], [2.719, 3.251, 8.892], [4.305, 13.135, 1.238], [11.179, 3.282, 1.853], [7.288, 3.272, 0.663], [5.754, 6.445, 0.639], [2.203, 1.851, 12.336], [8.901, 2.435, 11.837], [11.738, 8.845, 13.771], [11.669, 9.623, 1.221], [14.218, 11.145, 12.137], [0.685, 12.682, 13.483], [1.652, 6.119, 5.918], [6.57, 14.563, 13.921], [13.267, 1.094, 14.518], [4.766, 0.367, 2.39], [3.201, 5.029, 13.938], [1.664, 6.298, 8.277], [6.952, 8.643, 6.332], [11.195, 11.074, 10.093], [7.299, 1.314, 7.809], [1.14, 6.789, 1.61], [8.026, 1.255, 1.633], [14.684, 1.613, 7.245], [0.081, 13.068, 8.746], [4.707, 14.017, 12.502], [4.114, 1.959, 0.745], [1.33, 9.836, 5.355], [4.743, 9.999, 3.173], [9.708, 6.292, 0.654], [13.034, 14.603, 2.947], [2.789, 7.987, 5.036], [12.617, 5.996, 2.963], [9.913, 7.8, 8.799], [0.582, 2.366, 9.323], [14.204, 3.708, 6.192], [7.892, 5.826, 3.972], [9.055, 0.157, 6.952], [6.644, 12.558, 5.689], [11.156, 1.419, 7.572], [10.111, 3.927, 13.14], [13.111, 1.88, 12.29], [11.265, 7.153, 10.623], [4.833, 13.505, 6.906], [13.109, 9.541, 7.258], [10.292, 1.34, 0.845], [7.41, 10.387, 10.875], [13.804, 6.149, 0.914], [6.396, 2.357, 4.509], [14.801, 7.171, 12.182], [7.56, 11.4, 8.729], [14.632, 3.028, 3.975], [7.168, 0.184, 9.953], [8.141, 9.906, 2.521], [7.861, 7.036, 12.096]]}}, "notes_on_the_results": {"why_null": "Values of youngs_modulus_gpa, bulk_modulus_gpa and shear_modulus_gpa that aren't known to be sound are left out."}, "run_times": ["melt and quench on a learned NEP in LAMMPS, and an anneal on PET-MAD-S 1.6, of which only 4 hot melts are used here, 6 runs (100 atoms): 727 to 842 s each on 4 vCPUs (Intel Xeon).", "r²SCAN+rVV10 dynamics in the DFT code, for one of a quench's four stages, 16 runs (100 atoms): 172 to 290 s each on one H100.", "r²SCAN+rVV10 relaxation, 4 runs (100 atoms): 373 to 1,116 s each on 8 vCPUs (Intel Xeon).", "r²SCAN optical spectrum and HSE06 levels in the DFT code, 4 runs (100 atoms): 121 to 778 s each on 16 vCPUs (AMD EPYC, Intel Xeon).", "r²SCAN+rVV10 elastic constants in the DFT code, with the ions' moves proposed by the learned potential PET-MAD-S 1.6, 4 runs (100 atoms): 208 to 418 s each on 16 vCPUs (AMD EPYC, Intel Xeon).", "r²SCAN response to a field in the DFT code, 4 runs (100 atoms): 21 to 31 s each on one H100.", "r²SCAN+rVV10 force constants in the DFT code, along moves proposed by the learned potential PET-MAD-S 1.6, 4 runs (100 atoms): 139 to 266 s each on 16 vCPUs (AMD EPYC)."]}